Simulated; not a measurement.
{"formula": "Sr2InTaO6", "space_group": "I4/m", "property": "Seebeck coefficient against doping and temperature", "of": {"carriers": "electrons"}, "method": {"name": "Boltzmann equation at a constant relaxation time, on r²SCAN's bands with spin–orbit coupling", "program": "The DFT code and BoltzTraP2 26.3.1", "known_error": "In our only tests with gaps over 1 eV in r²SCAN, on three oxides and TiCoSb, whose gaps reach 2.2 eV, it fell short of all 14 measured coefficients, typically by a third."}, "notes": ["BoltzTraP2 interpolated the bands from 204 k-points that symmetry leaves distinct, and misses further points near the edges by about 2 meV.", "Each mass is that of one parabolic band with as many electrons and the same conductivity or Seebeck coefficient.", "The values without an axis are for grains of all orientations side by side.", "While one sign of carrier conducts, the coefficient depends on how the relaxation time changes with energy, and not on its length. The second set of values has scattering in proportion to the density of states, which in doped crystals missed measurements by more, nearly always falling short, and sometimes had the wrong sign.", "The highest power factor is sought among the dopings of 10¹⁷ to 10²¹ per cm³ that give the coefficient the carriers' own sign, and leave the Fermi level within 0.5 eV of the gap.", "Doping only moves the Fermi level in the static crystal's bands, which is crude at 10²¹ per cm³. Phonon drag and polarons are left out, and whether the crystal can be so doped or so heated isn't calculated.", "The remaining notes are on the crystal's structure and ground state.", "A real form can lie above another if it is made at high pressure or temperature. DFT can also misrank two forms, as r²SCAN puts rutile above anatase, and hcp Co above bcc.", "In a wide-gap oxide of Ti, V, Nb, Ta, Mo or W, the gap in r²SCAN is typically 0 to 15% below the measured edge of absorption, by our tests."], "values": {"net_doping_per_cm3": [1e+18, 1e+19, 1e+20, 1e+21], "seebeck_coefficient_microvolt_per_K": {"300 K": [-510, -315, -138, -55], "600 K": [-635, -437, -250, -114], "900 K": [-729, -531, -337, -167]}, "seebeck_coefficient_with_scattering_by_density_of_states_microvolt_per_K": {"300 K": [-451, -256, -85, 53], "600 K": [-557, -359, -168, -4], "900 K": [-640, -441, -245, -62]}, "seebeck_coefficient_by_axis_microvolt_per_K": {"a": {"300 K": [-510, -314, -137, -46], "600 K": [-630, -433, -244, -106], "900 K": [-722, -524, -330, -159]}, "c": {"300 K": [-511, -315, -139, -71], "600 K": [-644, -446, -260, -130], "900 K": [-742, -544, -349, -180]}}, "conductivity_over_relaxation_time_1e18_per_ohm_m_s": {"300 K": [0.035, 0.34, 3.2, 15], "600 K": [0.021, 0.2, 1.9, 11], "900 K": [0.011, 0.1, 1.0, 7.3]}, "conductivity_over_relaxation_time_by_axis_1e18_per_ohm_m_s": {"a": {"300 K": [0.035, 0.34, 3.2, 14], "600 K": [0.02, 0.2, 1.8, 10], "900 K": [0.01, 0.1, 0.96, 6.8]}, "c": {"300 K": [0.035, 0.34, 3.1, 16], "600 K": [0.021, 0.21, 1.9, 12], "900 K": [0.011, 0.11, 1.1, 8.3]}}, "fermi_level_above_the_conduction_band_bottom_eV": {"300 K": [-0.09, -0.03, 0.05, 0.19], "600 K": [-0.26, -0.14, -0.01, 0.14], "900 K": [-0.48, -0.3, -0.12, 0.07]}, "conductivity_mass_in_electron_masses": {"300 K": [0.81, 0.82, 0.89, 1.9], "600 K": [1.4, 1.4, 1.5, 2.6], "900 K": [2.7, 2.7, 2.8, 3.8]}, "seebeck_mass_in_electron_masses": {"300 K": [1.1, 1.1, 1.2, 1.9], "600 K": [1.5, 1.5, 1.6, 2.1], "900 K": [2.1, 2.1, 2.1, 2.4]}, "highest_power_factor_over_relaxation_time_1e10_W_per_m_K2_s": {"300 K": 6.0, "600 K": 15, "900 K": 21}, "doping_at_that_power_factor_per_cm3": {"300 K": 9e+19, "600 K": 5e+20, "900 K": 9e+20}, "seebeck_coefficient_at_that_power_factor_microvolt_per_K": {"300 K": -148, "600 K": -150, "900 K": -172}, "gap_of_these_bands_eV": 4.81}, "structure": {"cell": {"a": 5.707, "c": 8.248}, "sites": [["Sr", "4d", 0, 0.5, 0.25], ["In", "2a", 0, 0, 0], ["Ta", "2b", 0, 0, 0.5], ["O", "4e", 0, 0, 0.2596], ["O", "8h", 0.2063, 0.3144, 0]], "relaxed_in": "r²SCAN", "starting_structure": "a calculated one from the Materials Project"}, "ground_state": {"method": "r²SCAN", "program": "dft", "energy_above_hull_meV_per_atom": 7, "magnetic_order": "none"}, "notes_on_the_results": {"notes": ["The bands have a gap of 4.81 eV, against a gap of 4.85 eV without spin–orbit coupling.", "Within 0.3 eV of their bottom, the conduction bands have minima at the zone-boundary point k = (0.5, 0.5, 0) (2 valleys) and at Γ (one valley, 0.20 eV higher). Here k is in the reciprocal axes of the conventional cell. Valleys with a barrier of under 15 meV between them count as one.", "The remaining notes are on the crystal's structure and ground state.", "The crystal lies 7 meV per atom above another structure of this formula, a measured one (COD 1544359) in space group P2_1/c."]}, "run_times": {"this_property": ["r²SCAN+SOC single point with band energies, 2 runs (10 atoms, 4×4×4 k-mesh): 7 s (bands at 48 k-points) and 19 s (bands at 179 k-points) on 16 vCPUs (AMD EPYC).", "r²SCAN+SOC single point with band energies (10 atoms, 4×4×4 k-mesh, bands at 5 k-points): 7 s on 4 vCPUs (AMD EPYC).", "BoltzTraP2, band interpolation and Boltzmann transport (10 atoms, 13 bands, 204 irreducible k-points): 8 s on 4 vCPUs (Intel Xeon).", "BoltzTraP2, band interpolation and search for valleys (10 atoms, 13 bands, 204 irreducible k-points): 4 s on 4 vCPUs (Intel Xeon).", "Together these used 8.2 vCPU-minutes."]}}